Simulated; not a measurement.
{"formula": "La6NiIr2Pt", "space_group": "R3", "property": "orbital make-up of the electronic states", "method": {"name": "r²SCAN, with Löwdin's projections of the states", "program": "our DFT code", "known_error": "In our tests on 61 crystals, our DFT code and VASP agreed within 0.05 eV on a centre and 1 point on a share nine times in ten, but another choice of orbitals often changes a share by 10 to 60% of itself, and typically moves a centre by 0.1 eV, or by 0.3 for an early metal's d and 0.7 for a metal's p."}, "notes": ["Our DFT code projects the states on free atoms' orbitals, made orthogonal by Löwdin's method, and our own script averages over energy, so counts and shares are approximate.", "A shell's centre is the mean energy of the middle 80% of its filled states, over all its element's atoms, and its marks are the means around their 10% and 90% points. Its count includes its share of the bonds, so a formally empty shell has one too.", "Energies are from the Fermi level, and states are counted down to −12 eV, or −17 for La 5d. A shell may have gaps between its marks, so its centre is a mean and needn't be a level. Weight in a distant band can pull a mark far out, and the centre too.", "Densities of states are of both spins, and are converged to about 5%, except beside narrow peaks and in dips. Those at the Fermi level are averaged over about 0.1 eV, so beside a steep edge they take in its tail.", "The rest of the states lies in shells that aren't named, such as most elements' outer s, or in no orbital, as between the atoms. Most metals' empty p shells aren't projected on, so their neighbours' counts and shares take in part of that weight.", "The d shell of La is wide enough to take in part of the neighbours' states, so its weight in the filled states and at the Fermi level can be too high.", "The f shell of La is empty in the free atom, so its count is mixed in from other states, and its weight in the filled states and at the Fermi level depends much on the projection.", "These states are calculated without spin–orbit coupling, which would split Ir 5d and Pt 5d."], "values": {"filled_shells": {"La 5d": {"electrons_per_atom": 2.1, "centre_eV": -2.2, "lower_mark_eV": -4.0, "upper_mark_eV": -0.3}, "La 4f": {"electrons_per_atom": 0.2, "centre_eV": -2.13, "lower_mark_eV": -3.7, "upper_mark_eV": -0.3}, "Ni 3d": {"electrons_per_atom": 8.9, "centre_eV": -1.97, "lower_mark_eV": -2.5, "upper_mark_eV": -1.7}, "Ir 5d": {"electrons_per_atom": 8.0, "centre_eV": -2.71, "lower_mark_eV": -3.5, "upper_mark_eV": -2.0}, "Pt 5d": {"electrons_per_atom": 8.9, "centre_eV": -3.77, "lower_mark_eV": -4.2, "upper_mark_eV": -2.7}}, "states_at_the_fermi_level_per_eV_per_atom": 0.71, "mean_states_per_eV_per_atom_in_ranges_from_the_fermi_level": {"−1.5 to 0 eV": 0.53, "−0.3 to 0 eV": 0.61, "0 to 0.3 eV": 0.82, "0 to 1.5 eV": 1.23}, "shares_at_the_fermi_level_percent": {"La 5d": 63, "La 4f": 7, "Ir 5d": 5, "Ni 3d": 3, "Pt 5d": 1, "the rest": 22}, "states_at_the_fermi_level_per_eV_per_atom_of_its_element": {"La 5d": 0.74, "La 4f": 0.078, "Ni 3d": 0.24, "Ir 5d": 0.16, "Pt 5d": 0.1}}, "structure": {"cell": {"a": 7.211, "c": 19.947}, "sites": [["La", "9b", 0.0007, 0.3423, 0], ["La", "9b", 0.0089, 0.6702, 0.5011], ["Ni", "3a", 0, 0, 0.5762], ["Ir", "3a", 0, 0, 0.4204], ["Ir", "3a", 0, 0, 0.9219], ["Pt", "3a", 0, 0, 0.0816]], "relaxed_in": "r²SCAN", "starting_structure": "a calculated one from the Alexandria database"}, "ground_state": {"method": "r²SCAN", "program": "our DFT code", "energy_above_hull_meV_per_atom": 55, "magnetic_order": "none"}, "notes_on_the_results": {"notes": ["Within 1.5 eV of the Fermi level the density of states, per eV and atom and averaged over about 0.1 eV, is highest (1.77) at +1.00 eV. It stays above half of that from +0.18 to +1.28 eV. Within 1.5 eV of the Fermi level it is lowest (0.23) at the lower end of that range."]}, "run_times": {"this_property": ["Our DFT code, r²SCAN single point with density of states (10 atoms, 6×6×6 k-mesh, 11×11×11 k-mesh for the density of states): 82 s on 16 vCPUs (AMD EPYC)."]}}